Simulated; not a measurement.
{"formula": "Ti4N3", "space_group": "Cmmm", "property": "Bader charges", "method": {"name": "r²SCAN, with Bader's analysis of the density", "program": "our DFT code", "known_error": "In our tests on over 100 crystals, our DFT code's and VASP's mean charges of an element differed by 0.01 e in the median, and by about 0.3 e at most, in perchlorates, where our DFT code's match a calculation with all the electrons."}, "notes": ["Sites are numbered by element in the order of the structure's list, and are given only where an element's atoms differ by 0.05 e or more.", "A Bader charge is not an oxidation state: in a salt it's usually smaller, and in an alloy it also counts how the atoms share the space.", "Our own script averages the atoms' charges, and gives any maximum of the density on a bond between two like atoms of a non-metal or metalloid to those atoms.", "Electrons between the atoms, as in an electride, count as an atom's unless the density has a maximum there."], "values": {"mean_charges_e": {"Ti": 1.42, "N": -1.9}, "charges_of_unlike_sites_e": {"Ti1": 1.28, "Ti2": 1.57, "N1": -1.85, "N2": -1.93}, "mean_basin_volumes_Å3": {"Ti": 10.2, "N": 11.4}}, "structure": {"cell": {"a": 5.959, "b": 8.399, "c": 2.999}, "sites": [["Ti", "4g", 0.2607, 0, 0], ["Ti", "4j", 0, 0.2551, 0.5], ["N", "2c", 0.5, 0, 0.5], ["N", "4e", 0.25, 0.25, 0]], "relaxed_in": "r²SCAN", "starting_structure": "a calculated one from the Alexandria database"}, "ground_state": {"method": "r²SCAN", "program": "our DFT code", "energy_above_hull_meV_per_atom": 14, "magnetic_order": "none"}, "run_times": {"this_property": ["Our DFT code, r²SCAN single point with Bader charges (7 atoms, 1,152 k-points): 17 s on 4 vCPUs (AMD EPYC)."]}}